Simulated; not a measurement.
{"formula": "K2Te", "space_group": "Fm-3m", "property": "point defect", "of": {"defect": "Sb on Te's site"}, "method": {"name": "r²SCAN+rVV10 supercell at one k-point, searched from several starting structures in PBEsol, corrected for its size, and set against HSE06's band edges", "program": "VASP 6.6.1, with our DFT code for the band edges and the permittivity, and pydefect 0.10.1 for the correction", "known_error": "Twenty-four acceptors' levels were 0.26 eV from measured ones on average, and mostly too deep; formation energies were 0.5 eV off for Schottky and Frenkel pairs, nearly all in halides, and a like calculation of neutral oxygen vacancies was 0.8 eV off."}, "notes": ["Charges from +3 to −1 were calculated, in a supercell of 48 atoms whose images lie 14.1 Å apart. There, at one mean-value k-point, away from Γ, VASP relaxed 19 defect structures with PBEsol, and then, with r²SCAN+rVV10, the best at each charge that the defect held. A relaxation stops, often at its first step in the second functional, once it is predicted to gain under 4 meV more in the first or 8 meV in the second, and that gain is counted. One that runs out of steps may have up to 50 meV left. The size correction (after Kumagai and Oba) uses a static permittivity of 5.4.", "Each charge's spin was chosen at a k-point that splits degenerate levels, and in PBEsol unless another came close there, so a higher one may be the true one. Only the nearest neighbours are listed, so longer bonds may be left out. HSE06 often makes so wide a gap too narrow, by a few tenths of an eV or, in the widest, by over 2 eV, so levels may lie further from one edge or both than is given, and one just inside the true gap may be missed. The edges' error also passes into the formation energies of charged states, and of those with a shallow or localised carrier.", "The remaining notes are on the crystal's structure and ground state.", "The gap in r²SCAN+rVV10 is typically 20 to 30% too narrow, by our tests.", "With spin–orbit coupling a gap in r²SCAN+rVV10 is usually too narrow, so it needn't be nearer the real one than the gap without."], "caution": "Some of these results are doubtful; see the notes after them.", "structure": {"cell": {"a": 8.12}, "sites": [["K", "8c", 0.25, 0.25, 0.25], ["Te", "4a", 0, 0, 0]], "relaxed_in": "r²SCAN+rVV10", "starting_structure": "a measured one from the Crystallography Open Database"}, "values": {"host_band_gap_eV": 2.99, "stable_charges": [1, 0, -1], "transition_levels": [{"charges": "+1/0", "above_valence_band_eV": 0.57, "below_conduction_band_eV": 2.42}, {"charges": "0/-1", "above_valence_band_eV": 1.96, "below_conduction_band_eV": 1.04}], "formation_energy_with_fermi_level_at_valence_band_top_eV": {"+2": 0.49, "+1": 0.2, "0": 0.77, "-1": 2.73}, "formation_energy_with_fermi_level_in_mid_gap_eV": 0.77, "growth_for_these_energies": {"favours_the_defect": "most", "chemical_potentials_from_elements_at_0_K_eV": {"Sb": -0.63, "Te": -2.56}, "in_equilibrium_with": ["solid K₂Sb (structure by analogy)"]}, "unpaired_electrons": {"+1": 2, "0": 1, "-1": 0}, "capture_of_a_carrier": {"charge_before": -1, "captures": "hole", "zero_phonon_line_eV": 1.96, "relaxation_energy_eV": 0.37, "mean_phonon_energy_meV": 16, "huang_rhys_factor": 23.3, "classical_barrier_to_nonradiative_capture_eV": 1.68, "emission_peak_if_radiative_eV": 1.58, "emission_width_at_300_K_eV": 0.33}}, "ground_state": {"method": "r²SCAN+rVV10", "program": "our DFT code", "energy_above_hull_meV_per_atom": 0, "magnetic_order": "none"}, "notes_on_the_results": {"notes": ["Aligned by the mean electrostatic potential, HSE06's valence-band top lies 0.28 eV below r²SCAN+rVV10's, and its conduction-band bottom 0.20 eV above r²SCAN+rVV10's, whose gap is 2.52 eV with the supercell's settings. These values leave out spin–orbit coupling, which narrows the ground state's gap by 0.21 eV. Unless it is said below, a deep level stays put while those edges move, so its depth changes by that edge's shift.", "At a charge of −1, it has 8 K at 3.46 Å, where Te had 8 K at 3.52 Å. At a charge of 0, with one unpaired electron and 73% of the atoms' spin on one Sb, it has 8 K at 3.56 Å, where Te had 8 K at 3.52 Å. At a charge of +1, with two unpaired electrons and 72% of the atoms' spin on one Sb, it has 8 K at 3.69 Å, where Te had 8 K at 3.52 Å.", "At a charge of −1 the defect can capture a hole from the valence-band top, which frees 1.96 eV. The atoms then move, by 2.4 amu^½ Å in mass-weighted distance, and give 0.37 eV to phonons, so the emission peaks at 1.58 eV. Of that relaxation, 0.20 eV is the correction for the cell's size, mostly for the ions' polarisation beyond it. The motion and its forces are only those within the cell. By the forces that set off that motion, the phonons' mean energy is 16 meV, and so the Huang–Rhys factor is 23. That makes the band 0.18 eV wide at half its height in the cold, and 0.33 eV at 300 K. The two states' parabolas cross 1.7 eV up, which is the classical barrier to capture without light. Any error in HSE06's gap passes into these energies. Stiff modes rule the phonons' mean energy, so the Huang–Rhys factor is a lower bound. The hole is taken from its band's edge, though by this method it first traps itself in this crystal, by 0.30 eV, which would lower the zero-phonon line by as much. In our tests in GaN, this method's emission peaks were 0.15 to 0.9 eV too low.", "With the Fermi level at the valence-band top, the formation energy is 1.26 eV at a charge of +3. By these runs that charge is never stable, and in a larger cell the defect may not keep it.", "With the Fermi level less than 0.27 eV below the conduction-band bottom its energy is below zero, so it would form until it had pushed the Fermi level back.", "Another form of this crystal is 1 meV per atom lower, so this one may be unstable to a distortion that this supercell can't hold."]}, "run_times": {"this_property": ["Our DFT code, r²SCAN single point, 2 runs (3 atoms): 4 s (4×4×4 k-mesh) and 4 s (7×7×7 k-mesh) on 4 vCPUs (AMD EPYC).", "Our DFT code, r²SCAN single point with band energies, 2 runs (3 atoms, 4×4×4 k-mesh): 3 s (bands at 12 k-points) and 4 s (bands at 33 k-points) on 4 vCPUs (AMD EPYC).", "Our DFT code, HSE06 single point with band energies (3 atoms, 4×4×4 k-mesh, bands at 1 k-point): 10 s on 16 vCPUs (AMD EPYC).", "Our DFT code, r²SCAN single point with band energies (3 atoms, 5×5×5 k-mesh, bands at 4 k-points): 5 s on 4 vCPUs (AMD EPYC).", "Our DFT code, r²SCAN DFPT Γ-point phonons, permittivity and Born charges with their ground state (3 atoms, 5×5×5 k-mesh, further k-points of its own for the field's response): 17 s on 4 vCPUs (AMD EPYC).", "pydefect, finite-size charge corrections, 22 runs: 2 to 3 s each on 4 vCPUs, summing to 45 s.", "Its runs, timed or not, include those on the perfect crystal, and any on an element, but not those behind its hull of competing phases."]}}